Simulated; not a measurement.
{"formula": "La2U2O7", "space_group": "Fd-3m", "property": "magnetic ground state among collinear orders", "method": {"name": "r²SCAN+U (U = 1 eV on uranium)", "program": "dft", "known_error": "On oxides and halides of Ce and uranium we have tested it on only two measured magnets, which are too few to give its error."}, "notes": ["The moments are spins alone, and a site's is that within a sphere whose radius is about 0.4 of its atom's shortest bond.", "A label such as O2 counts that element's sites, in the structure's order.", "The values with spin–orbit coupling rest on a further run, with no atom moved and the spins started along c. All the others leave it out. A small change in an actinide's spin doesn't show that the coupling matters little.", "The moments on uranium are the spins alone, without the orbital moment, which opposes the spin and is usually as large or larger. The real moments on uranium, and their order, may be quite different, or they may vanish.", "In our tests on UO₂, CeO₂ and CeF₃, the gap in r²SCAN+U was about 1 to 3 eV too narrow (against the measured gaps in Chen and Kaltsoyannis, J. Phys. Chem. C 126, 11426, 2022; Lukens et al., Chemical Science, 2023; and Itoh et al., Journal of Luminescence, 2009).", "With spin–orbit coupling a gap in r²SCAN+U is usually too narrow, so it needn't be nearer the real one than the gap without."], "caution": "Some of these results are doubtful; see the notes after them.", "values": {"magnetic_order": "ferromagnetic", "kind_of_order_is_decided_in_this_method": true, "net_moment_μB_per_formula_unit": 4.0, "magnetisation_T": 0.26, "site_moments_μB": {"U": 1.64, "O2": -0.03}, "with_spin_orbit": {"sizes_of_spin_moments_μB": {"U": 1.54}, "net_spin_moment_μB_per_formula_unit": 3.8}, "without_it_on_the_same_k_points": {"sizes_of_spin_moments_μB": {"U": 1.64}, "net_spin_moment_μB_per_formula_unit": 4.0}, "list_of_orders_from_another_structure_or_filling": [{"order": "parallel spins", "energy_meV_per_magnetic_atom": 0}, {"order": "spins opposed in 1/3 of the U–U pairs at 3.97 Å and 2/3 at 6.87 Å", "energy_meV_per_magnetic_atom": 1.8}, {"order": "spins opposed in half of the U–U pairs at 3.97 Å and half at 6.87 Å", "energy_meV_per_magnetic_atom": 2.6}, {"order": "spins opposed in 2/3 of the U–U pairs at 3.97 Å and 2/3 at 6.87 Å", "energy_meV_per_magnetic_atom": 3.1}]}, "structure": {"origin_choice": 2, "cell": {"a": 11.218}, "sites": [["La", "16c", 0, 0, 0], ["U", "16d", 0.5, 0.5, 0.5], ["O", "8a", 0.125, 0.125, 0.125], ["O", "48f", 0.4051, 0.125, 0.125]], "relaxed_in": "r²SCAN+U (U = 1 eV on uranium)", "starting_structure": "a calculated one from the Alexandria database"}, "ground_state": {"method": "r²SCAN+U", "program": "dft", "energy_above_hull_meV_per_atom": 10}, "notes_on_the_results": {"notes": ["By their coarse meshes of k-points, the list's energies can be several meV off.", "The runs in the list of orders had another structure, spin state or filling of the orbitals than the ground state, so their energies don't measure the coupling of its spins.", "This is the lowest state found from six collinear starts. The list's distances and energies, per U, are from rougher runs with fewer k-points, on the structure to which parallel spins first relaxed. With the two compared states relaxed and with the full k-points, the best other state lies 2.7 meV per U higher. The gap depends on the magnetic order: on the k-points of the final runs in r²SCAN+U, an order with opposed spins at +2.7 meV per U has a gap about 0.3 eV wider than the given order's. The list leaves out further states, from +5.2 up.", "Parallel spins gain 127 meV per U by a distortion that changes the crystal's symmetry, to which an opposed order led, and the comparison allows for that. Much of that gain may come from another filling of the f orbitals, and not from the atoms' moves.", "A distortion to a lower symmetry shifts atoms by up to 0.03 Å, which is averaged out in the structure that is given.", "The electrons with a U may settle in several states, and this is the lowest that a search found in this cell. The orbitals with a U have less symmetry than the starting structure, and the atoms were free to follow."]}}